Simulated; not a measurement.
{"formula": "TiV2Sb", "space_group": "P4_2/mmc", "property": "relaxed structure and formation energy", "method": {"name": "r²SCAN", "program": "dft", "known_error": "On magnetic metals in our tests, it missed measured formation enthalpies by 0.08 eV per atom and volumes by 2% on average. Its competing phases and elements may have used any of our builds. Put on one zero, their energies agreed within 0.13 meV per atom in nine of ten, but about one magnetic run in fifty ended in another state."}, "notes": ["A learned potential took the relaxation's first steps, and DFT finished it. No distortion of lower symmetry was looked for, except any that an order of spins or orbitals brings, so the crystal may be unstable against one.", "The values with spin–orbit coupling rest on a further run, with no atom moved and the spins started along c. All the others leave it out.", "The hull is built from a list of measured and predicted phases of these elements, in the same method. Most of those were relaxed by a learned potential and then loosely by DFT, which in a few left the potential's cell as it was.", "In our tests the cohesive energies of 22 transition metals missed by 0.4 eV per atom on average, and a compound carries its elements' errors in proportion.", "The states at the Fermi level are averaged over about 0.1 eV.", "The formation energy is relative to ω-Ti (lower in r²SCAN than its usual form), bcc V and rhombohedral Sb.", "Our list of phases has no other structure of this formula, so none was compared.", "r²SCAN can give a metal moments that are too large, or that the real one lacks, and can choose the wrong order."], "values": {"formation_energy_eV_per_atom": -0.307, "energy_above_hull_meV_per_atom": 39, "cohesive_energy_eV_per_atom": 4.45, "band_gap_eV": 0.0, "states_at_fermi_level_per_eV_per_atom": 0.7, "unenhanced_sommerfeld_coefficient_mJ_per_K2_per_mol_of_atoms": 1.66, "density_g_per_cm3": 6.99, "volume_Å3_per_atom": 16.11, "magnetic_order": "antiferromagnetic", "kind_of_order_is_decided_in_this_method": true, "net_moment_μB_per_formula_unit": 0.0, "formation_energy_with_spin_orbit_eV_per_atom": -0.305, "band_gap_with_spin_orbit_eV": 0.0, "states_at_fermi_level_with_spin_orbit_per_eV_per_atom": 0.71, "dimensions_of_bonding": 3, "is_polar": false, "nearest_neighbours_Å": {"V–V": 2.46, "Ti–Ti": 2.55, "Ti–Sb": 2.82}, "neighbours": {"Ti": "2 Ti at 2.55 Å (180° apart), 4 Sb at 2.82 Å and 8 V at 3.08 Å", "V": "6 V (1 at 2.46, 1 at 2.57 and 4 at 3.13 Å), 4 Sb at 2.83 Å and 4 Ti at 3.08 Å", "Sb": "4 Ti at 2.82 Å and 8 V at 2.83 Å [icosahedron]"}, "lowest_mixture_of_other_formulas": [{"formula": "V3Sb", "space_group": "Pm-3n", "share_of_atoms": 0.5, "formation_energy_eV_per_atom": -0.278, "structure_is_from": "the Materials Project"}, {"formula": "Ti2Sb", "space_group": "Cmce", "share_of_atoms": 0.375, "formation_energy_eV_per_atom": -0.551, "structure_is_from": "our own calculations"}, {"formula": "V", "share_of_atoms": 0.125}], "energy_above_that_mixture_meV_per_atom": 39}, "structure": {"cell": {"a": 5.032, "c": 5.092}, "sites": [["Ti", "2e", 0, 0, 0.25], ["V", "4k", 0.2445, 0.5, 0.5], ["Sb", "2c", 0, 0.5, 0]], "relaxed_in": "r²SCAN", "before_relaxation": {"source": "a calculated one from the Open Quantum Materials Database", "space_group": "P4_2/mmc", "cell": {"a": 5.009, "c": 5.003}, "sites": [["Ti", "2e", 0, 0, 0.25], ["V", "4k", 0.2494, 0.5, 0.5], ["Sb", "2c", 0, 0.5, 0]]}}, "run_times": {"relaxation_and_ground_state": ["The learned potential PET-OMat, first guess at the structure, which DFT may not use (8 atoms): 9 s on 4 vCPUs (Intel Xeon).", "r²SCAN single point, 18 runs: from 6 s (8 atoms, 392 k-points, light settings) to 62 s (16 atoms, 160 k-points, spin-polarised, light settings) on 4 vCPUs, summing to 8.1 min.", "r²SCAN single point, 8 runs (16 atoms, spin-polarised): from 8 s (196 k-points, light settings) to 20 s (384 k-points) on 16 vCPUs (AMD EPYC), summing to 92 s.", "r²SCAN relaxation, 2 runs (8 atoms, 288 k-points): 20 s (9 steps) and 23 s (8 steps) on 4 vCPUs (Intel Xeon).", "r²SCAN relaxation (16 atoms, 144 k-points, spin-polarised, 6 steps): 68 s on 16 vCPUs (Intel Xeon).", "r²SCAN single point with band energies (16 atoms, 384 k-points, bands at 108 k-points, spin-polarised): 35 s on 16 vCPUs (AMD EPYC).", "r²SCAN single point with density of states (16 atoms, 64 k-points, 512-point k-mesh for the density of states, spin-polarised): 19 s on 16 vCPUs (AMD EPYC).", "r²SCAN+SOC single point with density of states (16 atoms, 64 k-points, 512-point k-mesh for the density of states): 43 s on 16 vCPUs (AMD EPYC).", "Together these used 1.7 vCPU-hours."]}}